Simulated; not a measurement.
{"formula": "RbNa2AuO2", "space_group": "Pnnm", "property": "spin–orbit splittings at the band edges", "method": {"name": "r²SCAN with spin–orbit coupling", "program": "dft", "known_error": "In our tests on 11 semiconductors with no atom heavier than tellurium, r²SCAN's split-off energies were typically 5% under the measured ones (in Carrier and Wei, arXiv:cond-mat/0403409), while its gaps are usually too narrow, and its spin splittings have had only one test against measurement (Sakano et al., arXiv:1205.3005)."}, "notes": ["The bands, and so the gap, were made self-consistent with spin–orbit coupling, with no atom moved.", "The crystal has an inversion, which with time reversal keeps every level twofold, so no band's spins are split.", "Coordinates of k are in the reciprocal axes of the conventional cell.", "The remaining notes are on the crystal's structure and ground state.", "In our tests on compounds of Rh, Ir, Pd, Pt or Au with oxygen or a halogen, the gap in r²SCAN was typically 30 to 50% narrower than HSE06's, which may itself be too wide.", "With spin–orbit coupling a gap in r²SCAN is usually too narrow, so it needn't be nearer the real one than the gap without."], "values": {"r²SCAN_gap_without_the_coupling_eV": 2.59, "r²SCAN_gap_with_the_coupling_eV": 2.36, "valence_top_at": "zone-boundary point k = (0.5, 0.5, 0)", "conduction_bottom_at": "zone-boundary point k = (0, 0.5, 0.5)", "valence_spin_splitting_meV": 0, "valence_spin_splitting_coefficient_α_eV_Å": 0, "conduction_spin_splitting_meV": 0, "conduction_spin_splitting_coefficient_α_eV_Å": 0}, "structure": {"cell": {"a": 5.631, "b": 9.89, "c": 4.046}, "sites": [["Rb", "2a", 0, 0, 0], ["Na", "4g", 0.4334, 0.2267, 0], ["Au", "2c", 0, 0.5, 0], ["O", "4g", 0.2249, 0.658, 0]], "relaxed_in": "r²SCAN", "starting_structure": "a measured one from the Crystallography Open Database"}, "ground_state": {"method": "r²SCAN", "program": "dft", "energy_above_hull_meV_per_atom": 0, "magnetic_order": "none"}, "notes_on_the_results": {"notes": ["Without the coupling, neither edge is a threefold level that lies clear of the other bands, so no split-off energy is given."]}, "run_times": {"this_property": ["r²SCAN+SOC single point with band energies (12 atoms, 40 k-points, with a search for the band edges over many further k-points): 9 s on 16 vCPUs (AMD EPYC)."]}}